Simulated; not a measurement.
{"formula": "Sc2IrAl8", "space_group": "P4/mmm", "property": "Mössbauer parameters", "of": {"nucleus": "193Ir"}, "method": {"name": "r²SCAN", "program": "dft", "known_error": "These runs use's own PAW data, which differ from the ground state's."}, "notes": ["Spin–orbit coupling is left out, which can move the gradients at and beside Ir. In our tests it moved some heavy elements' by next to nothing, and Bi's in Bi₂Se₃ by over half."], "structure": {"cell": {"a": 4.166, "c": 10.824}, "sites": [["Sc", "2g", 0, 0, 0.3122], ["Ir", "1a", 0, 0, 0], ["Al", "2e", 0, 0.5, 0.5], ["Al", "2h", 0.5, 0.5, 0.31], ["Al", "4i", 0, 0.5, 0.1269]], "relaxed_in": "r²SCAN", "starting_structure": "a calculated one from the Alexandria database"}, "values": {"sites": {"Ir": {"isomer_shift_mm_per_s": 0.85, "quadrupole_splitting_mm_per_s": 0.97, "Vzz_1e21_V_per_m2": 6.3, "asymmetry": 0, "Vzz_axis": "along c"}}}, "ground_state": {"method": "r²SCAN", "program": "dft", "energy_above_hull_meV_per_atom": 7, "magnetic_order": "none"}, "notes_on_the_results": {"notes": ["The parameters are for atoms at rest. Velocities are for the γ ray of 73 keV. The splitting has the sign of eQVzz, for the ground level's tabulated quadrupole moment Q of +751 mb (Stone, IAEA, INDC(NDS)-0833, 2021).", "At Ir, a coarser mesh of k-points changes the quadrupole splitting by 0.14 mm/s.", "By Löwdin's projections in the DFT code, Ir's d orbitals hold 8.27 electrons, and dxy + dx²−y² − (dxz + dyz)/2 − dz² is +0.02, with z along the axis of Vzz. These counts move charge from anions to cations, so they compare only between sites with like neighbours, and to about 0.03 electron. A positive imbalance makes Vzz more positive, but uneven p orbitals, which aren't counted, often outweigh it.", "The isomer shift is against Ir metal, from the density at the nucleus by a straight line that is fitted to the measured shifts of 7 sites. So few sites make the known error itself unsure, and five of them are complex ions, which we calculated in salts of our own choice."]}, "run_times": {"this_property": ["r²SCAN single point with electric field gradients (11 atoms, 968 k-points): 33 s on 4 vCPUs (Intel Xeon).", "r²SCAN single point with electric field gradients on a coarser k-mesh as a check (11 atoms, 486 k-points): 29 s on 4 vCPUs (Intel Xeon).", "r²SCAN single point (11 atoms, 486 k-points): 12 s on 4 vCPUs (AMD EPYC).", "Together these used 4.9 vCPU-minutes."]}}